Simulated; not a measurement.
{"formula": "(H3O)CF3SO3", "space_group": "P2_1/c", "property": "Bader charges", "method": {"name": "r²SCAN+rVV10, with Bader's analysis of the density", "program": "our DFT code", "known_error": "In our tests on over 100 crystals, our DFT code's and VASP's mean charges of an element differed by 0.01 e in the median, and by about 0.3 e at most, in perchlorates, where our DFT code's match a calculation with all the electrons."}, "notes": ["Sites are numbered by element in the order of the structure's list, and are given only where an element's atoms differ by 0.05 e or more.", "A Bader charge is not an oxidation state: in a salt it's usually smaller, and in an alloy it also counts how the atoms share the space.", "Our own script averages the atoms' charges, and gives any maximum of the density on a bond between two like atoms of a non-metal or metalloid to those atoms.", "The remaining notes are on the crystal's structure and ground state.", "In a crystal of molecules, the gap in r²SCAN+rVV10 was typically 35 to 45% narrower than by G₀W₀ in our tests."], "values": {"mean_charges_e": {"C": 1.87, "H": 0.69, "S": 3.47, "O": -1.35, "F": -0.67}, "charges_of_unlike_sites_e": {"O1": -1.38, "O2": -1.39, "O3": -1.38, "O4": -1.25}, "mean_basin_volumes_Å3": {"C": 3.2, "H": 1.3, "S": 4.8, "O": 16.9, "F": 15.0}}, "structure": {"cell": {"a": 5.704, "b": 9.746, "c": 9.383, "beta": 100.89}, "sites": [["C", "4e", 0.0425, 0.2194, 0.0086], ["H", "4e", 0.3902, 0.5492, 0.2254], ["H", "4e", 0.4865, 0.0684, 0.8547], ["H", "4e", 0.5402, 0.0879, 0.6895], ["S", "4e", 0.2754, 0.733, 0.0159], ["O", "4e", 0.2816, 0.6212, 0.9149], ["O", "4e", 0.3339, 0.6938, 0.1687], ["O", "4e", 0.3946, 0.6405, 0.4869], ["O", "4e", 0.425, 0.0513, 0.7493], ["F", "4e", 0.0654, 0.1167, 0.9183], ["F", "4e", 0.125, 0.1793, 0.1444], ["F", "4e", 0.1689, 0.1735, 0.4773]], "relaxed_in": "r²SCAN+rVV10", "starting_structure": "a measured one from the Crystallography Open Database"}, "ground_state": {"method": "r²SCAN+rVV10", "program": "our DFT code", "energy_above_hull_meV_per_atom": 108, "magnetic_order": "none"}, "notes_on_the_results": {"notes": ["The basins leave out 3% of the cell, where the density is under 0.001 electrons per bohr³.", "The remaining notes are on the crystal's structure and ground state.", "Its volume ends 10% smaller than in the measured structure from which it began. The calculation leaves out thermal and zero-point expansion."]}, "run_times": {"this_property": ["Our DFT code, r²SCAN+rVV10 single point with Bader charges (48 atoms, 84 k-points): 43 s on 16 vCPUs (Intel Xeon)."]}}